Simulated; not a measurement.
{"formula": "ScTi2NiCu2Al3", "space_group": "Amm2", "property": "optical response and colour of a metal", "method": {"name": "r²SCAN", "program": "dft", "known_error": "In our tests on 21 metals, its reflectance near 633 nm missed the measured one by 4 percentage points in the median, but by 19 to 28 in copper, TiN and AuAl₂, and in an earlier test by 38 in VN."}, "notes": ["The spectrum is that of independent particles, without local fields or spin–orbit coupling. The free electrons' damping isn't calculated, but taken as 0.1 eV. The transitions between bands are smeared by 0.1 eV, and their lifetimes, which would smooth peaks and dips, are left out.", "A reflectance is a flat surface's at normal incidence, and the colour is that of its mirror reflection in daylight. They and ε are means over polarisations. The film is free-standing and has that mean ε, and the sunlight is AM1.5G. The sphere is far smaller than the wavelength, and a value for a range is a mean over photon energy.", "r²SCAN puts the filled d bands of Cu too high, so any transitions from them begin too low, in a true metal by some tenths of an eV.", "The lowest plasmon is taken as the first energy at which ε₁ rises through zero with an ε₂ under 2, or under 5 if that zero is sharp. The strongest peak of energy loss can lie far higher. Over 8 eV ε₁ often grazes zero, so the plasmon can be many eV wide, and another zero could have counted. Its energy hasn't been tested against measurement."], "structure": {"cell": {"a": 3.857, "b": 11.022, "c": 6.359}, "sites": [["Sc", "2a", 0, 0, 0], ["Ti", "4d", 0, 0.2049, 0.3832], ["Ni", "2a", 0, 0, 0.577], ["Cu", "4e", 0.5, 0.1698, 0.0887], ["Al", "2b", 0.5, 0, 0.3436], ["Al", "4e", 0.5, 0.1241, 0.7069]], "relaxed_in": "r²SCAN", "starting_structure": "a calculated one from the Open Quantum Materials Database"}, "values": {"unscreened_plasma_energy_of_free_electrons_eV": 2.9, "least_unscreened_plasma_energy_over_polarisations_eV": 2.31, "polarisation_of_plasmon_and_onset": "along a", "lowest_plasmon_eV": 15.71, "interband_onset_eV": null, "reflectance_percent": {"450 nm": 49, "550 nm": 54, "633 nm": 56, "650 nm": 56}, "permittivity_at_633_nm": {"ε1": -2.0, "ε2": 21}, "interband_ε2": {"0.5 eV": 69, "0.75 eV": 48, "1 eV": 37, "1.25 eV": 31, "1.5 eV": 25, "2 eV": 21, "3 eV": 14, "5 eV": 11}, "plasmonic_quality_−ε1/ε2_at_633_nm": 0.09, "colour_CIELAB": {"L*": 78, "a*": 2, "b*": 5, "C*": 5}, "sunlight_absorbed_by_an_opaque_piece_percent": 43, "daylight_through_a_10_nm_film_percent": 26, "width_of_hyperbolic_range_eV": 0.0, "absorption_of_a_small_sphere_in_water_um2_per_um3": {"400 to 700 nm": 16, "700 to 1350 nm": 5.3}, "mean_interband_ε2_from_800_to_2500_nm": 39}, "ground_state": {"method": "r²SCAN", "program": "dft", "energy_above_hull_meV_per_atom": 40, "magnetic_order": "none"}, "notes_on_the_results": {"notes": ["The free electrons' plasma energy is 2.90 eV (3.6 along a, 2.6 along b and 2.3 along c). The plasmon is given for light polarised along a, where the crystal conducts best. That polarisation's ε₁ first rises through zero at 1.26 eV, but with an ε₂ of 19 that is too damped to count as a plasmon. The lowest zero that is sharp, or has little loss, is the plasmon at 15.71 eV.", "Up to 8 eV, the mean ε₂ of the transitions between bands has a local peak of 11 at 5.0 eV. For light polarised along a, the ε₂ of the transitions between bands is already over 1 at 0.3 eV, the lowest energy that is looked at, so no onset is given. A clear window, in which it stays under 1 just above the plasmon, is looked for only where the plasmon lies under 5 eV.", "At 633 nm, by axis, ε is 1.9 + 19i along a, −4.7 + 22i along b and −3.1 + 23i along c. Depending on the polarisation, it reflects 51% along a, 60% along b and 59% along c, a contrast of 9 points.", "The absorption of a small sphere of it in water has no strong, clear peak between 0.5 and 5 eV, but rises to 46 μm² per μm³ by 5 eV. The sphere's plasmon needs ε₁ near −3.5 and a small ε₂.", "From 1.27 eV to 3.11 eV, ε₁ is negative for one polarisation and positive for another, and that is the widest of several such stretches. But to count as hyperbolic it has to be larger in size than ε₂ in both, and no such range is 0.05 eV wide. Within that stretch it comes nearest at 1.84 eV, where ε is 3.6 + 19i along a, −4.9 + 26i along b and −2.2 + 24i along c."]}, "run_times": {"this_property": ["r²SCAN single point with independent-particle optics (9 atoms, 539 k-points, 113 bands, k·p interpolation between the k-points): 2.2 min on 4 vCPUs (AMD EPYC)."]}}